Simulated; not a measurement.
{"formula": "ErFe2B2", "space_group": "I4/mmm", "property": "orbital make-up of the electronic states", "method": {"name": "r²SCAN, with Löwdin's projections of the states", "program": "our DFT code", "known_error": "In our tests on 61 crystals, our DFT code and VASP agreed within 0.05 eV on a centre and 1 point on a share nine times in ten, but another choice of orbitals often changes a share by 10 to 60% of itself, and typically moves a centre by 0.1 eV, or by 0.3 for an early metal's d and 0.7 for a metal's p."}, "notes": ["Our DFT code projects the states on free atoms' orbitals, made orthogonal by Löwdin's method, and our own script averages over energy, so counts and shares are approximate.", "A shell's centre is the mean energy of the middle 80% of its filled states, over all its element's atoms, and its marks are the means around their 10% and 90% points. Its count includes its share of the bonds, so a formally empty shell has one too.", "Energies are from the Fermi level, and states are counted down to −12 eV, or −17 for Er 5d and B 2p. A shell may have gaps between its marks, so its centre is a mean and needn't be a level. Weight in a distant band can pull a mark far out, and the centre too.", "Densities of states are of both spins, and are converged to about 5%, except beside narrow peaks and in dips. Those at the Fermi level are averaged over about 0.1 eV, so beside a steep edge they take in its tail.", "The rest of the states lies in shells that aren't named, such as most elements' outer s, or in no orbital, as between the atoms. Most metals' empty p shells aren't projected on, so their neighbours' counts and shares take in part of that weight.", "The d shell of Er is wide enough to take in part of the neighbours' states, so its weight in the filled states and at the Fermi level can be too high.", "The remaining notes are on the crystal's structure and ground state.", "Er is calculated as trivalent, with its 4f electrons held in the core, so their moment and levels are left out. Its PAW file is pslibrary's, regenerated with an added f projector that was set by agreement with VASP.", "r²SCAN puts the magnetic metals Cr, Fe and Co too low in energy beside many of their compounds, so one that has been made can seem unstable, most of all where that element is among its competing phases.", "r²SCAN can give a metal moments that are too large, or that the real one lacks, and can choose the wrong order."], "structure": {"cell": {"a": 3.46, "c": 9.474}, "sites": [["Er", "2a", 0, 0, 0], ["Fe", "4d", 0, 0.5, 0.25], ["B", "4e", 0, 0, 0.386]], "relaxed_in": "r²SCAN", "starting_structure": "a measured one from the Crystallography Open Database"}, "values": {"filled_shells": {"Er 5d": {"electrons_per_atom": 2.2, "centre_eV": -3.54, "lower_mark_eV": -8.1, "upper_mark_eV": -0.7}, "Fe 3d": {"electrons_per_atom": 6.7, "centre_eV": -2.61, "lower_mark_eV": -4.7, "upper_mark_eV": -0.9}, "B 2p": {"electrons_per_atom": 2.6, "centre_eV": -3.2, "lower_mark_eV": -6.0, "upper_mark_eV": -1.0}}, "states_at_the_fermi_level_per_eV_per_atom": 0.29, "mean_states_per_eV_per_atom_in_ranges_from_the_fermi_level": {"−1.5 to 0 eV": 0.55, "−0.3 to 0 eV": 0.38, "0 to 0.3 eV": 0.27, "0 to 1.5 eV": 0.61}, "shares_at_the_fermi_level_percent": {"Fe 3d": 48, "B 2p": 25, "Er 5d": 19, "the rest": 8}, "states_at_the_fermi_level_per_eV_per_atom_of_its_element": {"Er 5d": 0.29, "Fe 3d": 0.35, "B 2p": 0.18}}, "ground_state": {"method": "r²SCAN", "program": "our DFT code", "energy_above_hull_meV_per_atom": 46, "magnetic_order_without_4f_moments": "ferromagnetic"}, "notes_on_the_results": {"notes": ["Within 1.5 eV of the Fermi level the density of states, per eV and atom and averaged over about 0.1 eV, is highest (1.21) at +1.10 eV. It stays above half of that from +0.78 to +1.38 eV. Within 1.5 eV of the Fermi level it is lowest (0.26) at +0.15 eV."]}, "run_times": {"this_property": ["Our DFT code, r²SCAN single point with density of states (5 atoms, 11×11×11 k-mesh, 20×20×20 k-mesh for the density of states, spin-polarised): 16 s on 16 vCPUs (AMD EPYC)."]}}